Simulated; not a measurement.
{"formula": "Ba2MnTiO6", "space_group": "R-3m", "property": "a calculation that gave no result", "of": {"calculation": "magnetocrystalline anisotropy", "settings": {"functional": "r2SCAN", "self-consistent": false}}, "method": {"name": "magnetocrystalline anisotropy, for the crystal as relaxed in r²SCAN+U (U = 1.7 eV on Mn and 1.4 eV on Ti)", "program": "dft"}, "notes": ["The remaining notes are on the crystal's structure and ground state.", "In our tests on oxides, the gap in r²SCAN with a U missed measured ones by 0.5 eV on average, and was about as often too wide as too narrow.", "r²SCAN+U can choose the wrong magnetic order, or give one to a crystal that really has none."], "caution": "The crystal's structure or ground state is in some doubt; see the notes after the results.", "structure": {"cell": {"a": 5.694, "c": 27.866}, "sites": [["Ba", "6c", 0, 0, 0.1296], ["Ba", "6c", 0, 0, 0.2849], ["Mn", "3a", 0, 0, 0], ["Mn", "3b", 0, 0, 0.5], ["Ti", "6c", 0, 0, 0.4069], ["O", "18h", 0.1484, 0.8516, 0.4566], ["O", "18h", 0.1629, 0.8371, 0.039]], "relaxed_in": "r²SCAN+U (U = 1.7 eV on Mn and 1.4 eV on Ti)", "starting_structure": "a calculated one from the Materials Project"}, "ground_state": {"method": "r²SCAN+U", "program": "dft", "energy_above_hull_meV_per_atom": 26, "magnetic_order": "antiferromagnetic"}, "notes_on_the_results": {"notes": ["The anisotropy is not settled, since the spins' response to spin–orbit coupling comes out unstable. An unstable response may be the method's fault, or the calculated collinear order may be no minimum.", "The remaining notes are on the crystal's structure and ground state.", "The crystal lies 26 meV per atom above another structure of this formula, one from our own calculations in space group R3m."]}, "run_times": {"this_calculation": ["r²SCAN single point with force-theorem magnetic anisotropy, stopped by an error, 3 runs (40 atoms, 16 k-points, spin-polarised): 92 s to 3.0 min each on 16 vCPUs (AMD EPYC), summing to 6.8 min."]}}